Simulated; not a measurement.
{"formula": "YAgSnTe3", "space_group": "P2_1/m", "property": "refractive index and optical absorption", "method": {"name": "r²SCAN+rVV10 by independent particles, moved to HSE06's gap, without excitons, local fields, phonons or spin–orbit coupling", "program": "dft", "known_error": "In our tests on 54 crystals with direct gaps over 1.2 eV, it missed the refractive index measured below the gap by 3% on average, while Abbe numbers were about a quarter too high, and absorption near the edge was often only half the measured."}, "notes": ["If p, d or f levels of Te form a band edge, spin–orbit coupling mixes them, which can brighten a weak or forbidden transition, though not one that parity forbids, and can shrink the spread between polarisations.", "The onsets share the error of HSE06's gap. In our tests on 80 compounds of Cu or Ag, HSE06 missed the measured gap by 0.35 eV on average, and was usually too narrow.", "Coordinates of k are in the reciprocal axes of the conventional cell.", "The remaining notes are on the crystal's structure and ground state.", "r²SCAN+rVV10 puts Cu's and Ag's filled d levels too high, so such a compound's gap is typically 0.6 to 1.1 eV too narrow, and can close."], "caution": "Some of these results are doubtful; see the notes after them.", "structure": {"cell": {"a": 8.715, "b": 4.3, "c": 9.898, "beta": 104.08}, "sites": [["Ag", "2e", 0.0811, 0.25, 0.0834], ["Y", "2e", 0.6785, 0.25, 0.6722], ["Sn", "2e", 0.1981, 0.25, 0.7571], ["Te", "2e", 0.0847, 0.25, 0.3668], ["Te", "2e", 0.578, 0.25, 0.3481], ["Te", "2e", 0.7332, 0.25, 0.9905]], "relaxed_in": "r²SCAN+rVV10", "starting_structure": "a calculated one from the Alexandria database"}, "values": {"refractive_index_at_long_wavelengths": 3.58, "electronic_permittivity": 12.8, "refractive_index_at_589_nm": 5.29, "refractive_index_at_589_nm_by_polarisation": {"perpendicular to the bc plane": 4.58, "along c": 5.54, "along b": 5.68}, "birefringence_at_long_wavelengths": 0.342, "birefringence_at_589_nm": 1.102, "abbe_number": null, "onset_of_direct_absorption_at_1_per_μm_eV": 1.93, "onset_above_band_gap_eV": 0.65, "onset_of_direct_absorption_at_10_per_μm_eV": 2.12, "direct_absorption_at_589_nm_per_μm": 9.0, "efficiency_of_an_ideal_solar_cell_0.5_μm_thick_by_direct_absorption_percent": 19.0}, "ground_state": {"method": "r²SCAN+rVV10", "program": "dft", "energy_above_hull_meV_per_atom": 48, "magnetic_order": "none"}, "notes_on_the_results": {"notes": ["Every transition is moved up by 0.28 eV, which makes the least direct gap 1.58 eV, as in HSE06. The band gap in HSE06 is 1.28 eV, and without phonons nothing is absorbed between the two.", "The transition across r²SCAN+rVV10's least direct gap, at a point near k = (0.07, 0, 0.43), is weak: its Kane energy 2|p|²/m is 0.04 eV, as a mean over polarisations. The first transition at that point whose mean Kane energy is 1 eV or more lies 0.68 eV higher.", "Direct absorption that is under 1 per μm, but can still matter in a thick piece, begins at the least direct gap of 1.58 eV.", "Some polarisation reaches 1 per μm at 1.60 eV, and at 2.00 eV all of them do, a spread of 0.41 eV. The first polarisation lies at 49° from a and the last along a, 49° apart. In between, the strongest absorption falls back to 1.0 per μm, at 1.82 eV.", "Up to 9 eV, the mean ε₂, smoothed, has a peak of 22 at 2.6 eV.", "Light of 589 nm lies above the direct gap, so the index there is the real part of a complex one, which we haven't tested and which can change fast with the wavelength. The mean index rises by 0.3175 from 656 to 486 nm, for an Abbe number of 13.6, which doesn't count, since the crystal absorbs at or near those wavelengths.", "Sunlight (AM1.5G) offers 36.2 mA/cm² above the band gap of 1.28 eV, of which a film 500 nm thick on a mirror, with no reflection at its front, absorbs 21.2 by direct transitions. With only the radiative loss of a perfect absorber with that gap, a film's efficiency would be 19.0%. With so indirect a gap a real film also absorbs with a phonon's help, as silicon does, and could be far more efficient.", "Spin–orbit coupling, which is left out, narrows the least direct gap by 0.18 eV, and may move the onsets by as much. The absorption at 589 nm could then be much stronger."]}, "run_times": {"this_property": ["HSE06 single point with band energies (12 atoms, 48 k-points, bands at 7 k-points): 61 s on 16 vCPUs (AMD EPYC).", "r²SCAN+rVV10 single point with independent-particle optics, 2 runs (12 atoms, 48 k-points): 40 s (1 k-point for the optics, 30 empty bands) and 14 min (74 empty bands) on 4 vCPUs (AMD EPYC).", "Together these used 75 vCPU-minutes."]}}